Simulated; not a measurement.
{"formula": "C3H2K2O5", "space_group": "P2_1/c", "property": "band gap", "method": {"name": "HSE06, without phonons or spin–orbit coupling, but for the values that name the coupling", "program": "dft"}, "notes": ["Coordinates of k are in the reciprocal axes of the conventional cell."], "structure": {"cell": {"a": 6.854, "b": 7.747, "c": 12.06, "beta": 109}, "sites": [["K", "4e", 0.0383, 0.0426, 0.2425], ["K", "4e", 0.2783, 0.1085, 0.5568], ["H", "4e", 0.3633, 0.5773, 0.4742], ["H", "4e", 0.4415, 0.0519, 0.1847], ["C", "4e", 0.1545, 0.7265, 0.5324], ["C", "4e", 0.3411, 0.6058, 0.5584], ["C", "4e", 0.4626, 0.2001, 0.8641], ["O", "4e", 0.0669, 0.7411, 0.6087], ["O", "4e", 0.1082, 0.6919, 0.9367], ["O", "4e", 0.3175, 0.0487, 0.1153], ["O", "4e", 0.3421, 0.1086, 0.7848], ["O", "4e", 0.4374, 0.1447, 0.3847]], "relaxed_in": "r²SCAN+rVV10", "starting_structure": "a measured one from the Crystallography Open Database"}, "values": {"band_gap_eV": 6.64, "gap_type": "indirect", "valence_top_at": "zone-boundary point k = (0, 0.5, 0)", "conduction_bottom_at": "zone-boundary point k = (0.5, 0, 0)", "least_direct_gap_eV": 6.69, "least_direct_gap_at": "zone-boundary point k = (0.5, 0, 0)", "band_gap_with_spin_orbit_eV": 6.64}, "ground_state": {"method": "r²SCAN+rVV10", "program": "dft", "energy_above_hull_meV_per_atom": 117, "band_gap_eV": 5.3, "magnetic_order": "none"}, "notes_on_the_results": {"notes": ["Spin–orbit coupling doesn't change the gap in r²SCAN on this structure, and so is taken not to change HSE06's."], "on_the_method": {"known_error": "In our tests on 19 crystals other than halides to which it gave over 6 eV, HSE06 missed the measured gap, mostly an edge of absorption, by 0.65 eV on average, and was usually too narrow."}}, "run_times": {"this_property": ["HSE06 single point with band energies (48 atoms, 12 k-points, bands at 6 k-points): 34 s on 16 vCPUs (AMD EPYC).", "r²SCAN single point (48 atoms, 16 k-points): 22 s on 4 vCPUs (AMD EPYC).", "r²SCAN single point (48 atoms, 72 k-points): 16 s on 16 vCPUs (AMD EPYC).", "r²SCAN single point with band energies, 2 runs (48 atoms, 16 k-points): 17 s (bands at 33 k-points) and 25 s (bands at 69 k-points) on 16 vCPUs (AMD EPYC).", "r²SCAN+SOC single point with band energies (48 atoms, 16 k-points, with a search for the band edges over many further k-points): 38 s on 16 vCPUs (AMD EPYC).", "Together these used 36 vCPU-minutes.", "Of these, the runs added for a study of the band edges with spin–orbit coupling (methods run: r²SCAN, r²SCAN+SOC) used 27 vCPU-minutes.", "A calculation may also rest on runs that weren't added for it."]}}